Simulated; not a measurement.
{"formula": "Sr2NbN3", "space_group": "C2/c", "property": "doping limits", "method": {"name": "r²SCAN supercells of the charged native defects, at one k-point, corrected for their size, and set against HSE06's band edges", "program": "VASP 6.6.1, with our DFT code for the band edges and the permittivity, and pydefect 0.10.1 for the correction", "known_error": "Where two crystals' limits differed by 0.75 eV or more, the one with the lower value had reached the higher measured carrier density in 26 of 26 p-type pairs, mostly against three oxides, and 36 of 47 n-type ones, and in wide gaps the limits can be too hopeful by 0.7 eV or more."}, "notes": ["The limits are from vacancies of Sr, Nb and N; interstitial Sr, Nb and N; the antisites N on Sr, N on Nb, Sr on N, Nb on N, Nb on Sr and Sr on Nb. Of the sites of N, only three were calculated. Net charges are in brackets, with any spin. With its electrons paired, each is taken at its usual charges, or, if it has none, at growing charges of both signs, up to one that is too great for it, and beyond 4 only as far as its ions' full charges lead. Unpaired electrons are tried where one of those states has a level for them. A listed state needn't be the defect's stable one anywhere in the gap, and at a high charge may include carriers that the host traps beside it. The supercell has 72 atoms, and its images lie 10.6 Å apart. There, at one mean-value k-point, away from Γ, VASP relaxed 166 defect structures with PBEsol, and then, with r²SCAN, each defect's best at each charge that it held. A relaxation stops, often at its first step in the second functional, once it is predicted to gain under 4 meV more in the first or 8 meV in the second, and that gain is counted. One that runs out of steps may have up to 50 meV left. The size correction (after Kumagai and Oba) uses a static permittivity of 13.2 to 16.3 by axis.", "A limit is the Fermi level at which the first of these native defects costs nothing, and says nothing of whether a dopant dissolves or is shallow.", "Aligned by the mean electrostatic potential, HSE06's valence-band top lies 0.47 eV below r²SCAN's, and its conduction-band bottom 0.20 eV above r²SCAN's, whose gap is 2.68 eV with the supercell's settings. HSE06 can make a gap this wide too narrow, and both limits too hopeful. In our tests the limits were up to 0.7 eV too hopeful in main-group oxides and nitrides, and the gaps fell shortest in salts, while those of titanates and a tantalate were about right. The chemical potentials are bounded by the crystal's competing phases, calculated in our DFT code with r²SCAN at 0 K, and by N₂ at 1000 K and 1 bar, with free energies from CODATA and the NIST-JANAF tables. Any lower form of its own formula is ignored.", "The remaining notes are on the crystal's structure and ground state.", "The gap in r²SCAN is typically 20 to 30% too narrow, by our tests."], "caution": "The crystal's structure or ground state is in some doubt; see the notes after the results.", "values": {"host_band_gap_eV": 3.36, "p_type_limit_above_valence_band_eV": 0.6, "n_type_limit_below_conduction_band_eV": -0.29, "growth_for_these_limits": "the best for each doping", "are_only_lower_bounds": true}, "structure": {"cell": {"a": 6.022, "b": 11.237, "c": 12.567, "beta": 92.53}, "sites": [["Sr", "8f", 0.2301, 0.1157, 0.4227], ["Sr", "8f", 0.2414, 0.2017, 0.8578], ["Nb", "8f", 0.2333, 0.4987, 0.3368], ["N", "4e", 0, 0.5874, 0.25], ["N", "4e", 0, 0.998, 0.25], ["N", "8f", 0.1669, 0.338, 0.3749], ["N", "8f", 0.2097, 0.0929, 0.0406]], "relaxed_in": "r²SCAN", "starting_structure": "a calculated one from the Materials Project"}, "ground_state": {"method": "r²SCAN", "program": "our DFT code", "energy_above_hull_meV_per_atom": 0, "magnetic_order": "none"}, "notes_on_the_results": {"notes": ["p-type limit: 0.60 eV, counted from the valence-band top into the gap. With the Fermi level there, the N vacancy (2+, spin 1/2) costs nothing. This is in the growth that favours p-type doping most, with chemical potentials, counted from the elements at 0 K, of −0.74 eV for Sr, −3.18 eV for Nb and −1.03 eV for N, in equilibrium with N₂ gas at 1000 K and 1 bar and solid Sr₅NbN₅ from the Materials Project.", "In that growth, with the Fermi level at the valence-band top, the formation energies, in the order in which the donors would pin it, are −1.20 eV for the N vacancy (2+, spin 1/2), −1.62 eV for Nb on Sr (3+), −1.30 eV for the N vacancy (3+), −0.82 eV for interstitial Sr (2+), −1.53 eV for interstitial Nb (5+), −0.99 eV for Sr on N (4+, spin 1/2), −0.42 eV for Sr on N (3+), −0.45 eV for Sr on N (5+), −0.02 eV for the N vacancy (+), −0.08 eV for interstitial Nb (4+, spin 1/2), 0.00 eV for interstitial N (3+), 0.41 eV for Nb on N (6+), 1.13 eV for Nb on N (7+, spin 1/2), 0.34 eV for interstitial N (2+, spin 1/2), 0.92 eV for Nb on N (5+, spin 1/2), 1.97 eV for Nb on N (8+), 0.51 eV for Nb on Sr (2+, spin 1/2), 1.27 eV for Nb on N (4+), 1.26 eV for Sr on N (2+, spin 1/2), 0.67 eV for interstitial N (+), 2.77 eV for Nb on N (3+, spin 1/2), 3.21 eV for N on Sr (3+), 1.47 eV for interstitial Sr (+, spin 1/2), 4.52 eV for Nb on N (2+, spin 1), 4.52 eV for N on Sr (2+, spin 1/2), 4.66 eV for N on Nb (2+), 3.39 eV for Sr on N (+, spin 1), 3.81 eV for N on Nb (+, spin 1/2), 4.21 eV for N on Sr (+) and 6.13 eV for Nb on N (+, spin 1/2). Where a defect costs more at a greater charge, by these energies it never takes that charge with the Fermi level in the gap. For a lower form of Nb on N (8+) there is only a rough estimate from PBEsol, by which it would pin the Fermi level later. Around the N vacancy (2+, spin 1/2), its nearest Nb (at first 1.91 Å away) moves by under 0.05 Å on average.", "n-type limit: −0.29 eV, counted from the conduction-band bottom into the gap, and so inside the band. Only with the Fermi level there would the N vacancy (2−, spin 1/2), the Sr vacancy (2−) and Sr on Nb (3−) cost nothing. In a gap this wide, the error in that edge leaves it open whether n-type doping is hindered. This is in the growth that favours n-type doping most, with chemical potentials, counted from the elements at 0 K, of −0.24 eV for Sr, −1.62 eV for Nb and −1.89 eV for N.", "In that growth, with the Fermi level at the conduction-band bottom, the formation energies, in the order in which the acceptors would pin it, are 0.57 eV for the N vacancy (2−, spin 1/2), 0.57 eV for the Sr vacancy (2−), 0.86 eV for Sr on Nb (3−), 1.08 eV for the N vacancy (3−), 1.81 eV for the Nb vacancy (5−), 1.17 eV for interstitial N (3−), 2.80 eV for N on Sr (5−), 2.38 eV for the Nb vacancy (4−, spin 1/2), 3.23 eV for N on Nb (5−, spin 1/2), 3.11 eV for N on Nb (4−, spin 1), 3.44 eV for N on Sr (4−, spin 1/2), 0.86 eV for the N vacancy (−), 1.86 eV for interstitial N (2−, spin 1/2), 2.79 eV for N on Sr (3−), 5.77 eV for N on Nb (6−), 1.95 eV for Sr on Nb (2−, spin 1/2), 3.76 eV for N on Nb (3−, spin 1/2), 1.52 eV for interstitial N (−), 6.46 eV for Nb on N (4−), 3.29 eV for N on Sr (2−, spin 1/2), 4.08 eV for N on Nb (2−), 5.55 eV for Nb on N (2−, spin 1), 4.41 eV for Sr on N (−), 4.60 eV for N on Sr (−), 5.19 eV for N on Nb (−, spin 1/2) and 5.73 eV for Nb on N (−, spin 3/2). Where a defect costs more at a greater charge, by these energies it never takes that charge with the Fermi level in the gap. Around the N vacancy (2−, spin 1/2), its 2 nearest Nb (at first 2.01 Å away) move about 0.1 Å inwards.", "N on Nb (4+), N on Nb (3+) and the Sr vacancy (−) are left out, since each doesn't hold that charge here, and takes electrons from the valence band or from distant atoms. N on Nb (8−), N on Nb (7−), Sr on N (3−), Sr on N (2−) and Nb on N (3−) are left out, since each doesn't hold that charge here, and gives electrons to the conduction band or to distant atoms. Whether a defect holds a charge was tested only in PBEsol or r²SCAN, so a state that is left out might be held with the Fermi level between r²SCAN's band edge and HSE06's. The n-type limit lies beyond r²SCAN's own band edge, so such a state could pin the Fermi level sooner. One of the runs for Nb on N (4+) gave no usable energy, so a cheaper form may have been missed. A hole or an electron in a wide orbital that is made of a band's own states is taken to move with that band's edge from r²SCAN to HSE06. The formation energies above include that change, which is 0.95 eV for N on Nb (2+), 0.41 eV for the N vacancy (3−), 0.41 eV for N on Nb (6−), 0.41 eV for Sr on N (−) and 0.41 eV for Nb on N (4−).", "A self-trapped electron in the perfect crystal, which isn't counted here, costs nothing with the Fermi level perhaps 0.20 eV below the conduction-band bottom, so by this method it pins the Fermi level there first.", "The remaining notes are on the crystal's structure and ground state.", "Learned potentials relaxed some other structures of this formula and put them higher, and DFT didn't calculate them, so one may still be lower."]}, "run_times": {"this_property": ["Our DFT code, r²SCAN single point (24 atoms, 24 k-points): 12 s on 4 vCPUs (AMD EPYC).", "Our DFT code, HSE06 single point with band energies (24 atoms, 24 k-points, bands at 6 k-points): 3.8 min on 16 vCPUs (AMD EPYC).", "Our DFT code, r²SCAN single point with band energies (24 atoms, 50 k-points, bands at 4 k-points): 10 s on 16 vCPUs (AMD EPYC).", "Our DFT code, r²SCAN DFPT Γ-point phonons, permittivity and Born charges with their ground state (24 atoms, 40 k-points, further k-points of its own for the field's response): 2.0 min on 16 vCPUs (AMD EPYC).", "pydefect, finite-size charge corrections, 228 runs: 2 to 4 s each on 4 vCPUs, summing to 10 min.", "Its runs, timed or not, include those on the perfect crystal, and any on an element, but not those behind its hull of competing phases."]}}